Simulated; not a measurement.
{"film": "amorphous In–Ga–Zn oxide (In:Ga:Zn = 1:2:1)", "defect": "an oxygen vacancy", "method": "Plane-wave PAW DFT in VASP 6.6.1, with the potentials In_d, Ga_d_GW, Zn, O and H, at 450 eV, in a periodic amorphous cell of about 72 metal atoms, made self-consistent at the one k-point (¼, ¼, ¼). Each run begins with a rough one in PBEsol, which in a charged cell gives a BRMIX warning, as it starts from neutral atoms. Every run is a single point at a structure that r²SCAN relaxed in our DFT code, in a cell that a learned potential had quenched. A defect's structure is a minimum from a search about one site. It needn't be the lowest there, nor its charge the stable one. The cell has one defect for about 100 O, and a uniform background cancels any charge. Its O are matched to the perfect film's by the least movement, which also names any vacant site, and a distance from the defect is from the nearest of that site and its H. r²SCAN and LAK are meta-GGAs, and HSE06 is a screened hybrid. A hyperfine coupling, as ESR or ENDOR sees it, is between the cell's one unpaired electron and a nucleus, with the atoms at rest, scalar relativity and no spin–orbit coupling. It has an isotropic (Fermi contact) part and a dipolar one, and its principal values include both. The core's polarisation is included for O, and left out for the metals. The nuclear g-factors are 5.586 for ¹H, −0.758 for ¹⁷O, 1.231 for ¹¹⁵In, 1.344 for ⁶⁹Ga and 0.350 for ⁶⁷Zn, from PySCF's table. An atom's spin is that within its own sphere, so the atoms' spins add up to less than one, and H's small sphere holds only about 37% of a neutral H atom's. The spread is the share of the atoms over which the spin lies, by the participation ratio of their spins' sizes. The pattern's standard deviation is that in field of all the ESR lines together, resolved splittings included, from the couplings of all the cell's In, Ga and H, taken as those isotopes, over all directions, at a g of 2 and in a much greater field. It isn't one line's width, and where one nucleus gives most of it, ESR may see separate lines. In, Ga and Zn count as bonded to O within 2.65, 2.35 and 2.5 Å, and to H within 2.45, 2.2 and 2.25, and H to O within 1.3.", "film's_making": "The film is modelled by 8 cubic, periodic and stoichiometric cells of 171 atoms, with no surface and no hydrogen of their own. A learned potential cooled each from a melt, at 10 K/ps from 1,900 to 700 K, at no pressure. r²SCAN relaxed the cells to zero pressure, though a cube keeps a shear stress of about 1 GPa, and aged them: it put a vacancy (neutral, and +2) or a proton at each O, or a hydride beside each metal atom, relaxed, undid that and relaxed again, and kept any form that was over 0.04 eV lower with no O–O or metal–metal bond. A wider search can still find lower ones. A sputtered or ALD film isn't made so, and its structure may differ.", "known_errors": "Such a form is almost never the stable one, and many sites have none. Of about 2,100, 99% lay over the mean of the two neighbouring charges in HSE06, and a neutral H atom by 1.7 to 3.2 eV. In eight small radicals in r²SCAN, each element's largest principal values were on average within 3% of those of PySCF with all electrons. In another, whose spin lies in a p orbital of O, r²SCAN's isotropic part there was 50% too large, and HSE06's 4%. At a Zn with spin in its d shell, the core's term that is left out can exceed the isotropic coupling. In six defects' cells in r²SCAN, four k-points moved the largest isotropic coupling by at most 3%, though in three the gap closed, so a larger cell, which wasn't tried, might not hold the electron so. LAK's and HSE06's values are at r²SCAN's structure, and would differ at their own. No second code has repeated a film.", "lab_check": "Against the largest principal values at ten nuclei, of interstitial Zn in ZnSe, H in CaF₂, muonium in MgO and the radicals ZnH, GaO and InO, HSE06's median miss was 5%, with eight within 30%, which passes our bars of 15% and three quarters. r²SCAN's was 5%, and LAK's 6%. But the only Ga and In among them, in GaO and InO, were 46 and 68% too small in HSE06, 30 and 44% in r²SCAN, and 10 and 12% in LAK. We found no measured coupling of a vacancy, or in a film.", "series": "Hyperfine couplings: oxygen vacancies in amorphous In–Ga–Zn oxide (In:Ga:Zn = 1:2:1)", "cell": {"name": "cell 8, site 122", "atoms_with_no_defect": "In18 Ga36 Zn18 O99", "side_Å": 12.93, "film's_density_g/cm³": 5.66}, "charge": "+1", "metals_about_the_vacant_site_in_the_perfect_film": "InGa2", "atoms_within_4_Å_of_the_defect_or_described_below,_by_their_numbers_in_this_cell,_xyz_in_Å": "the vacant site: 0.00 0.00 0.00; Ga 29: 1.37 1.12 -0.14; O 150: -1.73 -0.57 -1.04; Ga 34: -0.83 -2.07 -0.49; O 149: -2.33 0.41 1.52; O 95: 1.17 2.27 1.40; O 118: 0.94 2.39 -1.41; O 106: 0.63 -2.99 0.08; O 115: 2.14 -0.60 -2.37; O 111: -1.57 -2.57 1.26; In 12: -3.18 0.73 -0.30; O 155: -0.13 0.75 3.23; In 16: -1.33 2.08 2.23; O 160: -2.14 2.33 -1.20; O 158: 3.25 1.13 -0.45; Ga 22: -0.62 2.47 -2.37; Ga 26: 1.57 1.34 2.98; Ga 32: -2.60 -1.29 2.19; O 125: -0.36 1.02 -3.51; O 102: -1.24 -2.69 -2.17; Ga 28: -2.59 -1.27 -2.57; Ga 27: 1.03 -0.15 -3.74; Zn 63: 1.88 4.09 1.26; In 5: 3.29 -2.38 -3.21; Zn 67: 2.74 3.32 -1.56", "electrons": "one more than O²⁻, OH⁻, H⁻ and H₂ need", "spin's_spread": {"r²SCAN": 0.02, "LAK": 0.02, "HSE06": 0.017}, "atom_with_the_most_spin_in_its_sphere": {"r²SCAN": "Ga 29", "LAK": "Ga 29", "HSE06": "Ga 29"}, "nuclei,_which_are_any_H_and_the_atoms_with_the_most_spin_or_contact_density": [{"nucleus": "⁶⁹Ga of atom 29", "neighbours": "O at 1.85, 1.91 and 1.93 Å; nearest metal Zn at 2.96 Å", "from_the_defect_Å": 1.78, "in_the_perfect_film": "O at 1.83, 1.86, 1.88, 1.98 and 2.22 Å; nearest metal Ga at 2.80 Å", "moved_from_there_Å": 0.53, "spin_in_s,_p_and_d": {"r²SCAN": "0.182 0.134 -0.004", "LAK": "0.185 0.129 -0.005", "HSE06": "0.190 0.136 0.000"}, "isotropic_coupling_MHz": {"r²SCAN": 3563, "LAK": 3693, "HSE06": 3687}, "principal_values_MHz": {"r²SCAN": [3482, 3483, 3725], "LAK": [3608, 3609, 3861], "HSE06": [3602, 3603, 3855]}}, {"nucleus": "¹⁷O of atom 95", "neighbours_(and_how_many_O_each_metal_has)": "Ga at 1.87 Å (4 O), Ga at 1.93 Å (3 O), Zn at 1.96 Å (4 O), In at 2.64 Å (5 O)", "from_the_defect_Å": 2.91, "in_the_perfect_film": "Ga at 1.88 Å (4 O), Zn at 1.95 Å (4 O), In at 2.17 Å (6 O), Ga at 2.22 Å (5 O)", "moved_from_there_Å": 0.29, "spin_in_s,_p_and_d": {"r²SCAN": "0.009 0.051 0.000", "LAK": "0.008 0.055 0.000", "HSE06": "0.009 0.050 0.000"}, "isotropic_coupling_MHz": {"r²SCAN": -78, "LAK": -78, "HSE06": -80}, "principal_values_MHz": {"r²SCAN": [-68, -68, -99], "LAK": [-68, -68, -98], "HSE06": [-69, -69, -101]}}, {"nucleus": "¹⁷O of atom 118", "neighbours_(and_how_many_O_each_metal_has)": "Ga at 1.83 Å (4 O), Ga at 1.85 Å (3 O), Zn at 2.04 Å (4 O)", "from_the_defect_Å": 2.93, "in_the_perfect_film": "Ga at 1.83 Å (4 O), Ga at 1.86 Å (5 O), Zn at 2.01 Å (4 O)", "moved_from_there_Å": 0.08, "spin_in_s,_p_and_d": {"r²SCAN": "0.005 0.048 0.000", "LAK": "0.005 0.051 0.000", "HSE06": "0.005 0.048 0.000"}, "isotropic_coupling_MHz": {"r²SCAN": -41.7, "LAK": -42.5, "HSE06": -42.5}, "principal_values_MHz": {"r²SCAN": [-31.4, -31.9, -61.8], "LAK": [-32.5, -32.7, -62.3], "HSE06": [-32.0, -32.6, -62.9]}}, {"nucleus": "⁶⁷Zn of atom 63", "neighbours": "O at 1.96, 1.96, 1.99 and 2.07 Å; nearest metal Ga at 3.00 Å", "from_the_defect_Å": 4.67, "in_the_perfect_film": "O at 1.95, 1.96, 2.01 and 2.06 Å; nearest metal Zn at 3.00 Å", "moved_from_there_Å": 0.08, "spin_in_s,_p_and_d": {"r²SCAN": "0.005 0.003 0.001", "LAK": "0.005 0.003 0.001", "HSE06": "0.005 0.003 0.001"}, "isotropic_coupling_MHz": {"r²SCAN": 24.0, "LAK": 21.7, "HSE06": 20.9}, "principal_values_MHz": {"r²SCAN": [23.1, 23.4, 25.5], "LAK": [20.7, 21.0, 23.2], "HSE06": [20.1, 20.3, 22.2]}}, {"nucleus": "⁶⁷Zn of atom 67", "neighbours": "O at 1.96, 1.99, 2.04 and 2.11 Å; nearest metal Ga at 2.96 Å", "from_the_defect_Å": 4.58, "in_the_perfect_film": "O at 1.96, 1.96, 2.01 and 2.13 Å; nearest metal Ga at 2.98 Å", "moved_from_there_Å": 0.07, "spin_in_s,_p_and_d": {"r²SCAN": "0.002 0.001 0.001", "LAK": "0.002 0.000 0.001", "HSE06": "0.002 0.001 0.001"}, "isotropic_coupling_MHz": {"r²SCAN": 9.9, "LAK": 8.5, "HSE06": 8.2}, "principal_values_MHz": {"r²SCAN": [9.6, 10.0, 10.2], "LAK": [8.2, 8.6, 8.8], "HSE06": [8.0, 8.2, 8.5]}}, {"nucleus": "¹¹⁵In of atom 5", "neighbours": "O at 2.18, 2.19, 2.20, 2.21, 2.24 and 2.27 Å; nearest metal Ga at 2.98 Å", "from_the_defect_Å": 5.17, "in_the_perfect_film": "O at 2.18, 2.20, 2.21, 2.23, 2.28 and 2.39 Å; nearest metal Ga at 3.04 Å", "moved_from_there_Å": 0.18, "spin_in_s,_p_and_d": {"r²SCAN": "0.002 0.001 0.000", "LAK": "0.002 0.001 0.000", "HSE06": "0.001 0.001 0.000"}, "isotropic_coupling_MHz": {"r²SCAN": 51.8, "LAK": 42.2, "HSE06": 40.7}, "principal_values_MHz": {"r²SCAN": [50.9, 51.1, 53.3], "LAK": [41.3, 41.5, 43.9], "HSE06": [39.9, 40.0, 42.2]}}], "ESR_pattern's_standard_deviation_mT": {"whole": {"r²SCAN": 142.6, "LAK": 147.7, "HSE06": 147.4}, "without_the_nucleus_that_adds_most": {"r²SCAN": 7.3, "LAK": 5.8, "HSE06": 5.2}}, "run_times": ["r²SCAN single point with spin, and hyperfine couplings, in VASP (170 atoms): 2,468 s on 16 vCPUs (AMD EPYC).", "LAK single point with spin, and hyperfine couplings, in VASP (170 atoms): 1,976 s on 16 vCPUs (AMD EPYC).", "HSE06 single point with spin, and hyperfine couplings, in VASP (170 atoms): 3,998 s on 32 vCPUs (Intel Xeon)."]}